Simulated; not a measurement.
{"formula": "Y2S3", "space_group": "P2_1/m", "property": "vacancy", "of": {"defect": "S vacancy", "site": ["S", "2e", 0.5491, 0.25, 0.5757], "charge": 0}, "method": {"name": "r²SCAN supercell, relaxed in a fixed cell", "program": "dft", "known_error": "In 25 pure metals the vacancy's energy was 0.3 eV from the measured one on average and up to 1.1 eV off, and five vacancies other than O's in compounds with a gap were 0.2 to 1.1 eV too low; no alloy or metallic compound was checked, and of magnetic compounds only two oxides, whose O vacancies were 0.3 and 0.9 eV too high."}, "notes": ["It is in a supercell of 90 atoms that repeats every 10.2 Å.", "In the compound the chemical potential of S is at most its element's, and wherever it is lower, the vacancy costs less by as much.", "This functional tends to spread electrons that may really be localised, with a distortion and a deep level, and no starting structure was made to localise a single one.", "Only the neutral defect was calculated, though in a crystal with a gap a charged one may cost less.", "An element's sites are numbered in the order in which the structure lists them.", "The remaining notes are on the crystal's structure and ground state.", "A real form can lie above another if it is made at high pressure or temperature. DFT can also misrank two forms, as r²SCAN puts rutile above anatase, and hcp Co above bcc.", "The gap in r²SCAN is typically 20 to 30% too narrow, by our tests."], "caution": "The crystal's structure or ground state is in some doubt; see the notes after the results.", "structure": {"cell": {"a": 10.201, "b": 4.033, "c": 17.646, "beta": 98.63}, "sites": [["Y", "2e", 0.013, 0.25, 0.101], ["Y", "2e", 0.3112, 0.25, 0.4798], ["Y", "2e", 0.3126, 0.25, 0.7796], ["Y", "2e", 0.3757, 0.25, 0.0699], ["Y", "2e", 0.6702, 0.25, 0.7185], ["Y", "2e", 0.9513, 0.25, 0.3852], ["S", "2e", 0.1323, 0.25, 0.9687], ["S", "2e", 0.1816, 0.25, 0.3184], ["S", "2e", 0.2306, 0.25, 0.6273], ["S", "2e", 0.4484, 0.25, 0.9248], ["S", "2e", 0.4928, 0.25, 0.2319], ["S", "2e", 0.5491, 0.25, 0.5757], ["S", "2e", 0.7897, 0.25, 0.8687], ["S", "2e", 0.8619, 0.25, 0.2177], ["S", "2e", 0.8844, 0.25, 0.5327]], "relaxed_in": "r²SCAN", "starting_structure": "a measured one from the Crystallography Open Database"}, "values": {"formation_energy_with_its_atom_put_in_its_element_eV": 4.18, "the_same_with_no_atom_moved_eV": 4.6, "element_as": "orthorhombic S₈ (space group Fddd)", "change_of_net_moment_muB": null}, "ground_state": {"method": "r²SCAN", "program": "dft", "energy_above_hull_meV_per_atom": 9, "magnetic_order": "none"}, "notes_on_the_results": {"notes": ["Of the sites that DFT relaxed, the cheapest is S6.", "Relaxing moves the nearest atoms: 4 Y by 0.02 to 0.16 Å outwards.", "It has a moment of 0.67 μB. This cell's electrons don't divide between the spins in whole numbers, as a lone defect's would, so its moment is unsure. The crystal's gap in r²SCAN is 1.87 eV, and the vacancy leaves 1.0 electrons in it, about 1.4 eV above the valence band, and 1.0 electrons in the conduction band or near it. Electrons or holes crowd the band of so small a cell, and an estimate of that, 0.14 eV, has been taken off the energy. Even so, the vacancy's energy can lie 0.5 eV from a lone one's.", "A learned potential (PET-OMat) gave DFT its first guesses, and found no other low minimum by pushing the atoms around this vacancy. Also relaxed: S9, 0.04 eV higher (its largest move is S's 0.16 Å and its highest filled level lies about 2.0 eV above the valence band); S2, 0.16 eV higher (its largest move is S's 0.21 Å and its highest filled level lies about 1.9 eV above the valence band); S3, 0.30 eV higher (its largest move is Y's 0.22 Å and its highest filled level lies about 1.9 eV above the valence band); S4, 0.32 eV higher; S1, 0.38 eV higher; S8, 0.49 eV higher; S5, 0.83 eV higher. A further site was relaxed only with that potential, which puts S7 higher, though it can misrank them.", "The remaining notes are on the crystal's structure and ground state.", "The crystal lies 9 meV per atom above another structure of this formula, one built by analogy with a form of Tm₂S₃, in space group Ia-3."]}, "run_times": {"this_property": ["The learned potential PET-OMat, relaxations of a supercell with a vacancy (89 atoms, 9 defect positions): 1.7 min on 16 vCPUs (Intel Xeon).", "r²SCAN relaxation in a fixed cell, 17 runs (4 k-points): from 18 s (90 atoms, 5 steps) to 3.0 min (89 atoms, spin-polarised, 7 steps) on 16 vCPUs, summing to 17 min.", "r²SCAN single point, 36 runs: from 10 s (30 atoms, 36 k-points) to 5.1 min (89 atoms, 4 k-points, spin-polarised) on 16 vCPUs, summing to 44 min.", "r²SCAN single point (30 atoms, 12 k-points): 8 s on 4 vCPUs (AMD EPYC).", "Together these used 17 vCPU-hours.", "Its runs, timed or not, include those on the perfect crystal, but not any shared ones behind its element's energy."]}}